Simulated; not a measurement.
{"formula": "Rb2O2H2SeCl4", "space_group": "Cmc2_1", "property": "piezoelectric response", "method": {"name": "r²SCAN, from the Berry phases and stresses of strained cells, the Born charges and the vibrations at Γ, at 0 K", "program": "dft", "known_error": "In our tests of r²SCAN on three crystals like wurtzite, d₃₃ was 2 to 20% from the measured one, and a soft crystal's coefficients, or those whose electrons' and atoms' parts largely cancel, can be much further off."}, "notes": ["The H nuclei's zero-point motion is left out, and can change the response greatly where a hydrogen bond is short or a group of atoms turns easily.", "The coefficients are the independent ones of one domain, in Voigt's notation, with x along a and y in the plane of a and b. e is for a held strain, and d for a free crystal. Both change sign in the inverted crystal.", "The remaining notes are on the crystal's structure and ground state.", "The gap in r²SCAN is typically 20 to 30% too narrow, by our tests."], "caution": "Some of these results are doubtful; see the notes after them.", "values": {"largest_longitudinal_e_C_per_m2": 0.19, "largest_longitudinal_d_pC_per_N": null, "largest_shear_d_pC_per_N": null, "size_of_hydrostatic_d_pC_per_N": 4.0, "largest_longitudinal_g_mV_m_per_N": 150, "largest_thickness_coupling_k2_percent": 1.8, "largest_shear_thickness_coupling_k2_percent": null, "largest_clamped_film_e31f_C_per_m2": null, "largest_harvesting_figure_GPa": null, "e_C_per_m2": {"e15": 0.18, "e24": 0.06, "e31": 0.03, "e32": 0.01, "e33": 0.13}, "d_pC_per_N": null, "elastic_constants_GPa": {"C11": 23.0, "C12": 12.1, "C13": 8.5, "C22": 25.9, "C23": 11.9, "C33": 25.7, "C44": 10.5, "C55": 6.9, "C66": 11.0}}, "structure": {"cell": {"a": 10.445, "b": 9.981, "c": 9.229}, "sites": [["Rb", "8b", 0.2141, 0.2411, 0], ["O", "4a", 0, 0.04, 0.9975], ["O", "4a", 0, 0.4546, 0.9498], ["H", "4a", 0, 0.0035, 0.4041], ["H", "4a", 0, 0.0331, 0.5663], ["Se", "4a", 0, 0.4876, 0.7785], ["Cl", "4a", 0, 0.2421, 0.7017], ["Cl", "4a", 0, 0.2654, 0.2897], ["Cl", "8b", 0.2376, 0.4955, 0.7492]], "relaxed_in": "r²SCAN", "starting_structure": "a measured one from the Crystallography Open Database"}, "ground_state": {"method": "r²SCAN", "program": "dft", "energy_above_hull_meV_per_atom": 0, "magnetic_order": "none"}, "notes_on_the_results": {"notes": ["Strain coefficients, for a free crystal, as calculated but too unsure to count: d₁₅ = 26.1, d₂₄ = 5.5, d₃₁ = 0.3, d₃₂ = −2.6 and d₃₃ = 6.4 pC/N.", "The longitudinal e is largest in size along (x, y, z) = (0.70, 0.00, 0.71), at +0.19 C/m². Of that, +0.03 comes from the electrons with the atoms held, and +0.16 from the atoms' shifts, to which the vibration at 288 cm⁻¹ (70% O and 15% Se, by kinetic energy) gives +0.13.", "A plate's most nearly longitudinal thickness vibration has a coupling k² of up to 1.8%, with the plate's normal along (x, y, z) = (0.53, 0.00, 0.85). Along it, the static permittivity with the cell held is 7.7, and the stiffness against stretching is 24 GPa. A shear thickness vibration's k² is too unsure to count as a result, since a small error in the forces would change it by more than a quarter.", "A clamped film's transverse coefficient e₃₁,f is too unsure to count as a result, since a small error in the forces would change it by more than a quarter.", "The strain coefficients d are too unsure to count one by one, since together they would change by more than a quarter with C₁₁, C₂₂, … C₆₆ each 1 GPa stiffer and the vibrations stiffer by their likely error. Most of that change comes from the vibrations, the lowest of which is at 36 cm⁻¹. So stiffened, the largest longitudinal d would be 8.3 pC/N and the largest shear coefficient would be 17.0 pC/N. A plate's largest voltage coefficient g is less sensitive, and is 150 mV m/N in size, with the field along (x, y, z) = (0.32, 0.00, 0.95). The hydrostatic coefficient, which is the polarisation that an equal pressure on all sides gives, is less sensitive, and is 4.0 pC/N in size. For a field along the polar axis, in whichever sense gives the larger result, the least of the three principal strain coefficients is −2.6 pC/N.", "Those oversensitive figures came out as follows: the shear k² 3.4%, e₃₁,f 0.16 C/m², e₃₁,f²/ε 0.2 GPa, the largest longitudinal d 11.6 pC/N and the largest shear coefficient 26.1 pC/N."]}, "run_times": {"this_property": ["r²SCAN DFPT Γ-point phonons, permittivity and Born charges with their ground state (22 atoms, 32 k-points, further k-points of its own for the field's response): 2.4 min on 16 vCPUs (Intel Xeon).", "r²SCAN single point with Berry-phase polarisation, 7 runs (22 atoms, 48 k-points): 40 to 66 s each on 4 vCPUs (Intel Xeon), summing to 6.6 min.", "Together these used 64 vCPU-minutes."]}}